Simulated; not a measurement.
{"formula": "Mg5Ag2Ga2", "space_group": "C2/m", "property": "Bader charges", "method": {"name": "r²SCAN, with Bader's analysis of the density", "program": "our DFT code", "known_error": "In our tests on over 100 crystals, our DFT code's and VASP's mean charges of an element differed by 0.01 e in the median, and by about 0.3 e at most, in perchlorates, where our DFT code's match a calculation with all the electrons."}, "notes": ["A Bader charge is not an oxidation state: in a salt it's usually smaller, and in an alloy it also counts how the atoms share the space.", "Our own script averages the atoms' charges, and gives any maximum of the density on a bond between two like atoms of a non-metal or metalloid to those atoms.", "Electrons between the atoms, as in an electride, count as an atom's unless the density has a maximum there."], "structure": {"cell": {"a": 9.626, "b": 4.199, "c": 8.651, "beta": 96.29}, "sites": [["Mg", "2a", 0, 0, 0], ["Mg", "4i", 0.0714, 0, 0.6631], ["Mg", "4i", 0.3711, 0, 0.7912], ["Ag", "4i", 0.3222, 0, 0.1178], ["Ga", "4i", 0.227, 0, 0.4104]], "relaxed_in": "r²SCAN", "starting_structure": "a calculated one from the Alexandria database"}, "values": {"mean_charges_e": {"Mg": 1.44, "Ag": -2.15, "Ga": -1.45}, "mean_basin_volumes_Å3": {"Mg": 7.7, "Ag": 36.4, "Ga": 31.3}}, "ground_state": {"method": "r²SCAN", "program": "our DFT code", "energy_above_hull_meV_per_atom": 75, "magnetic_order": "none"}, "run_times": {"this_property": ["Our DFT code, r²SCAN single point with Bader charges (9 atoms, 576 k-points): 14 s on 16 vCPUs (Intel Xeon)."]}}